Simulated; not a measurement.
{"formula": "ScNiAu2", "space_group": "I-4m2", "property": "electric field gradients and quadrupole couplings", "method": {"name": "r²SCAN", "program": "our DFT code", "known_error": "These runs use's own PAW data, which differ from the ground state's."}, "notes": ["The gradients are for atoms at rest. Vzz is the tensor's principal value of largest size. A coupling is the size of eQVzz/h, for the isotope's tabulated quadrupole moment Q (Stone, IAEA, INDC(NDS)-0833, 2021). A site's number counts its element's sites in the structure's order.", "Spin–orbit coupling is left out, which can move the gradients at and beside Au. In our tests it moved some heavy elements' by next to nothing, and Bi's in Bi₂Se₃ by over half."], "caution": "Some of these results are doubtful; see the notes after them.", "structure": {"cell": {"a": 3.942, "c": 8.232}, "sites": [["Sc", "2a", 0, 0, 0], ["Ni", "2c", 0, 0.5, 0.25], ["Au", "2b", 0, 0, 0.5], ["Au", "2d", 0, 0.5, 0.75]], "relaxed_in": "r²SCAN", "starting_structure": "a calculated one from the Alexandria database"}, "values": {"sites": {"Sc": {"Vzz_1e21_V_per_m2": 0.04}, "Ni": {"Vzz_1e21_V_per_m2": -1.14, "asymmetry": 0.0, "isotope": "61Ni", "quadrupole_coupling_size_MHz": 4.48, "highest_NQR_line_MHz": 2.24}, "Au1": {"Vzz_1e21_V_per_m2": -21.5, "asymmetry": 0.0, "Vzz_axis": "along c", "isotope": "197Au", "quadrupole_coupling_size_MHz": 284, "highest_NQR_line_MHz": 142}, "Au2": {"Vzz_1e21_V_per_m2": -1.38, "asymmetry": 0.0, "Vzz_axis": "along c", "isotope": "197Au", "quadrupole_coupling_size_MHz": 18.3, "highest_NQR_line_MHz": 9.14}}}, "ground_state": {"method": "r²SCAN", "program": "our DFT code", "energy_above_hull_meV_per_atom": 113, "magnetic_order": "none"}, "notes_on_the_results": {"notes": ["At Au2, a coarser mesh of k-points changes the gradient by 7%.", "By Löwdin's projections in our DFT code, Au1's d orbitals hold 9.63 electrons, and dxy + dx²−y² − (dxz + dyz)/2 − dz² is −0.04, with z along the axis of Vzz; Au2's d orbitals hold 9.62 electrons, and dxy + dx²−y² − (dxz + dyz)/2 − dz² is +0.01, with z along the axis of Vzz. These counts move charge from anions to cations, so they compare only between sites with like neighbours, and to about 0.03 electron. A positive imbalance makes Vzz more positive, but uneven p orbitals, which aren't counted, often outweigh it.", "The gradient at Au1 and Au2 is less sure than the known error says. Those of linear gold(I) were 11 to 38% too small, and those of square-planar gold(III) up to 1.9 mm/s off, most of all where the measured one is near zero.", "The gradient at Ni is less sure than the known error says. In our repeats of gradients over 0.3 × 10²¹ V/m² that passed our other checks, our DFT code's and VASP's sizes differed by over a quarter at 17 of 48 sites of Ni, against 4% of the sites of most other elements.", "At Sc and Ni, a coarser mesh of k-points may change the gradient by up to a quarter, or by 0.04 × 10²¹ V/m² where it is small.", "At Sc the asymmetry comes out as 0.00, and 45Sc's coupling and highest NQR line as 0.196 and 0.042 MHz. Only Vzz is given as a value, and it shows only that the gradient is near zero, since in a metal so small a one may be mostly the k-mesh's noise."]}, "run_times": {"this_property": ["Our DFT code, r²SCAN single point with electric field gradients (4 atoms, 16,000 k-points): 3.2 min on 4 vCPUs (Intel Xeon).", "Our DFT code, r²SCAN single point with electric field gradients on a coarser k-mesh as a check (4 atoms, 6,615 k-points): 64 s on 4 vCPUs (Intel Xeon).", "Our DFT code, r²SCAN single point (4 atoms, 3,456 k-points): 68 s on 4 vCPUs (Intel Xeon).", "Together these used 22 vCPU-minutes."]}}